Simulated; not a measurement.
{"formula": "BaZn(TeO3)Cl2", "space_group": "Pnma", "property": "orbital make-up of the electronic states", "method": {"name": "r²SCAN, with Löwdin's projections of the states", "program": "our DFT code", "known_error": "In our tests on 61 crystals, our DFT code and VASP agreed within 0.05 eV on a centre and 1 point on a share nine times in ten, but another choice of orbitals often changes a share by 10 to 60% of itself, and typically moves a centre by 0.1 eV, or by 0.3 for an early metal's d and 0.7 for a metal's p."}, "notes": ["Our DFT code projects the states on free atoms' orbitals, made orthogonal by Löwdin's method, and our own script averages over energy, so counts and shares are approximate.", "A shell's centre is the mean energy of the middle 80% of its filled states, over all its element's atoms, and its marks are the means around their 10% and 90% points. Its count includes its share of the bonds, so a formally empty shell has one too.", "What a shell has below the lowest energy that is counted, as in the 2s bands of N, O and F, is left out, so its count can be short.", "In our tests against measurement (in arXiv:1505.05245 and arXiv:2007.11150), r²SCAN put the d states of Zn and Cd 1.6 to 3.2 eV too high.", "Energies are from the valence-band top, and states are counted down to −12 eV, or −17 for Ba 5p, Zn 3d and Te 5s. A shell may have gaps between its marks, so its centre is a mean and needn't be a level. Weight in a distant band can pull a mark far out, and the centre too.", "The shares of the highest filled and the lowest empty state are means over any states that are degenerate with them. Those within 0.3 eV can differ, since a flatter band nearby can outweigh that state.", "The rest of the states lies in shells that aren't named, such as most elements' outer s, or in no orbital, as between the atoms. Most metals' empty p shells aren't projected on, so their neighbours' counts and shares take in part of that weight.", "The empty d shell of Ba is projected on for the shares, and not for the counts.", "The d shell of Ba is wide enough to take in part of the neighbours' states, so its weight in the filled states can be too high.", "These states are calculated without spin–orbit coupling, which would split Ba 5p and Te 5p.", "The remaining notes are on the crystal's structure and ground state.", "The gap in r²SCAN is typically 20 to 30% too narrow, by our tests."], "values": {"filled_shells": {"Ba 5p": {"electrons_per_atom": 6.0, "centre_eV": -10.37, "lower_mark_eV": -10.5, "upper_mark_eV": -9.7}, "Zn 3d": {"electrons_per_atom": 9.9, "centre_eV": -4.4, "lower_mark_eV": -5.2, "upper_mark_eV": -2.2}, "Te 5s": {"electrons_per_atom": 1.3, "centre_eV": -7.84, "lower_mark_eV": -9.7, "upper_mark_eV": -1.2}, "Te 5p": {"electrons_per_atom": 1.9, "centre_eV": -3.77, "lower_mark_eV": -5.4, "upper_mark_eV": -1.0}, "Cl 3p": {"electrons_per_atom": 5.7, "centre_eV": -1.17, "lower_mark_eV": -3.1, "upper_mark_eV": -0.2}, "O 2p": {"electrons_per_atom": 5.1, "centre_eV": -2.21, "lower_mark_eV": -5.7, "upper_mark_eV": -0.4}}, "shares_within_0.3_eV_of_the_valence_band_top_percent": {"Cl 3p": 54, "O 2p": 36, "Te 5p": 3, "Zn 3d": 2, "Te 5s": 2, "Ba 5d": 1, "the rest": 2}, "shares_within_0.3_eV_of_the_conduction_band_bottom_percent": {"Te 5p": 50, "O 2p": 18, "Ba 5d": 7, "Cl 3p": 2, "the rest": 23}, "shares_of_the_highest_filled_state_percent": {"Cl 3p": 49, "O 2p": 36, "Te 5p": 5, "Te 5s": 4, "Zn 3d": 3, "the rest": 2}, "shares_of_the_lowest_empty_state_percent": {"Te 5p": 49, "O 2p": 16, "Ba 5d": 9, "Cl 3p": 1, "the rest": 25}}, "structure": {"cell": {"a": 12.404, "b": 5.639, "c": 19.31}, "sites": [["Ba", "4c", 0.0559, 0.25, 0.2098], ["Ba", "4c", 0.167, 0.25, 0.6703], ["Zn", "4c", 0.0111, 0.25, 0.4062], ["Zn", "4c", 0.4299, 0.25, 0.5734], ["Te", "4c", 0.2253, 0.25, 0.0476], ["Te", "4c", 0.3604, 0.25, 0.8396], ["Cl", "4c", 0.0609, 0.25, 0.8437], ["Cl", "4c", 0.1214, 0.25, 0.4972], ["Cl", "4c", 0.3027, 0.25, 0.2611], ["Cl", "4c", 0.44, 0.25, 0.4582], ["O", "4c", 0.3403, 0.25, 0.7457], ["O", "4c", 0.3568, 0.25, 0.0931], ["O", "8d", 0.0352, 0.5063, 0.3389], ["O", "8d", 0.1691, 0.0068, 0.1034]], "relaxed_in": "r²SCAN", "starting_structure": "a calculated one from the Materials Project"}, "ground_state": {"method": "r²SCAN", "program": "our DFT code", "energy_above_hull_meV_per_atom": 0, "magnetic_order": "none"}, "notes_on_the_results": {"notes": ["The highest energy at which Ba 5p holds most of the states is −10.18 eV, and the next band begins 0.75 eV above that."]}, "run_times": {"this_property": ["Our DFT code, r²SCAN single point with density of states, 2 runs (64 atoms, 45 k-points, 150-point k-mesh for the density of states): 5.6 to 8.0 min each on 16 vCPUs (Intel Xeon).", "Of these, the runs added for the analysis of the shells (methods run: r²SCAN) used 2.1 vCPU-hours.", "Of these, the runs added for the analysis of the band edges (methods run: r²SCAN) used 90 vCPU-minutes.", "A calculation may also rest on runs that weren't added for it."]}}